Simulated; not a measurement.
{"material": "amorphous Si₇₀B₁₅La₁₅ oxide", "family": "silicate glasses and oxynitrides", "design": {"base": "Si", "second": "B", "second_percent": 15, "third": "La", "third_percent": 15, "fourth": null, "fourth_percent": 0, "nitrogen": 0}, "nominal_atomic_percent": {"B": 5.26, "La": 5.26, "O": 64.91, "Si": 24.56}, "method": "One cell of this glass, which learned potentials quenched from the melt and DFT then relaxed. One cell's values scatter about the glass's. Springs kept the hot anions from pairing. So fast a quench leaves more disorder than a real glass has, and the composition may really crystallise or unmix. VASP then calculated the cells in r²SCAN+rVV10 at one k-point, without spin. A cell counts as relaxed if no force is over 0.15 eV/Å. A learned potential proposes how the ions follow a strain or a field, and directions in which it slides are pinned. That can leave one cell's modulus a fifth too high. The moduli are Voigt's averages, an upper bound. Neighbours are counted within 1.32 times the cation's usual distance to its three nearest anions, and their means are over the cations. The mean bond length averages each kind of bond's median. The formation energy is from the elements' crystals and molecules, whose runs had their own cutoff and k-meshes, with no correction. The electrons' responses are plain r²SCAN's. The spectrum is of independent electrons on a finer mesh, with the empty bands raised by HSE06's shift. Tauc's line is fitted where α is 30,000 to 200,000 per cm, and no gap is given where it ends well below the cells' lowest transitions. The index is at 633 nm, from ε∞ in a finite field, with that spectrum's dispersion.", "check_against_measurements": {"summary": "Against measurements on dense films and bulk glasses of oxides and oxynitrides, this method's mean error, and its root-mean-square error in a change, were: density 1% low and 5% (45 cases); Young's modulus 18% low and 21% (29 cases); index 1% high and 3% (34 cases); dielectric constant κ 3% low and 37% (76 cases); Tauc gap 13% low and 23% (31 cases, and 1 with no value). Over amorphous materials of all sorts, they were 1% high and 2% for 50 bond lengths, and 1% high and 13% for 53 coordination numbers. No formation energy or thermal conductivity was compared.", "properties": {"density": {"bar": "met", "least_change_taken_as_resolved": "12%"}, "Young's modulus": {"bar": "missed, with an error in a change of 21% (23% among films), against a bar of 11% and 64% for predicting no change", "least_change_taken_as_resolved": "26%"}, "refractive index": {"bar": "missed, with an error in a change of 4.1% among films, against a bar of 3.5% and 19% for predicting no change", "least_change_taken_as_resolved": "7%"}, "dielectric constant κ": {"bar": "missed, with an error in a change of 37% (45% among films), against a bar of 15% and 90% for predicting no change", "least_change_taken_as_resolved": "57%"}, "Tauc gap": {"bar": "missed, with an error in a change of 23%, against a bar of 9% and 39% for predicting no change", "least_change_taken_as_resolved": "26%"}, "mean bond length": {"bar": "missed, with an error in a change of 2.7% among films, against a bar of 2% and 22% for predicting no change", "least_change_taken_as_resolved": "4%"}, "mean coordination number": {"bar": "missed, with an error in a change of 13% (15% among films), against a bar of 10% and 69% for predicting no change", "least_change_taken_as_resolved": "17%"}}}, "caution": "Some of these results are doubtful; see the notes after them.", "atoms_in_the_cell": {"B": 5, "La": 5, "O": 63, "Si": 24}, "density_g_per_cm3": 2.972, "youngs_modulus_gpa": 74.354, "mean_coordination": 4.265, "mean_bond_length_angstrom": 1.8, "formation_energy_ev_per_atom": -3.032, "static_dielectric_constant": 6.376, "refractive_index": 1.575, "tauc_gap_ev": 6.869, "bulk_modulus_gpa": 55.831, "shear_modulus_gpa": 29.089, "electronic_dielectric_constant": 2.454, "hse06_gap_between_levels_at_gamma_ev": 6.246, "failures": [], "structure_from_the_learned_potential": {"cubic_cell_side_angstrom": 11.083, "positions_angstrom": {"B": [[4.688, 6.535, 0.856], [8.486, 3.731, 5.054], [2.573, 6.405, 5.953], [0.188, 2.397, 2.241], [2.736, 5.988, 8.672]], "La": [[10.962, 5.241, 7.015], [5.933, 4.092, 3.211], [0.355, 3.03, 10.353], [8.639, 6.887, 3.893], [1.956, 1.566, 6.714]], "O": [[1.304, 2.018, 2.939], [10.512, 3.455, 2.775], [3.982, 10.655, 3.258], [2.529, 4.422, 3.008], [4.431, 3.025, 10.147], [4.526, 1.13, 1.031], [8.283, 2.41, 1.974], [6.042, 6.703, 0.839], [3.41, 9.148, 5.594], [3.925, 3.194, 7.655], [2.164, 6.195, 7.259], [3.838, 6.305, 5.496], [6.641, 10.751, 5.67], [8.049, 6.178, 10.353], [10.297, 5.114, 9.251], [10.975, 0.429, 8.044], [5.462, 1.94, 6.117], [0.303, 8.918, 5.276], [5.885, 3.398, 1.179], [7.988, 8.662, 2.744], [8.955, 0.881, 6.39], [8.785, 1.786, 8.87], [8.853, 9.454, 5.588], [2.136, 2.073, 9.096], [10.48, 8.955, 7.7], [6.143, 7.698, 9.452], [4.219, 11.037, 7.102], [1.43, 8.513, 0.536], [6.6, 3.135, 8.172], [10.361, 7.218, 10.866], [3.863, 7.472, 0.315], [2.089, 6.975, 9.513], [9.35, 4.572, 5.412], [2.223, 3.519, 0.545], [1.916, 9.992, 7.802], [6.169, 1.181, 3.018], [8.514, 0.433, 3.875], [3.878, 2.251, 3.408], [0.093, 9.746, 9.952], [6.26, 6.25, 4.384], [2.061, 8.834, 3.468], [4.19, 5.397, 1.441], [1.736, 6.012, 0.926], [5.932, 7.063, 6.943], [7.553, 2.976, 4.712], [4.181, 6.053, 8.649], [10.729, 2.781, 7.312], [10.845, 7.255, 3.269], [8.191, 4.899, 2.674], [7.731, 8.689, 0.119], [1.539, 6.645, 5.085], [5.621, 4.538, 6.122], [6.609, 1.677, 10.443], [9.692, 7.052, 6.151], [2.085, 3.223, 5.241], [4.132, 8.615, 8.098], [2.321, 4.629, 9.088], [9.657, 4.527, 0.539], [10.009, 9.436, 1.164], [2.068, 0.162, 4.97], [6.564, 0.529, 8.113], [7.878, 10.968, 1.404], [10.916, 1.857, 1.067]], "Si": [[5.337, 2.304, 0.19], [10.102, 8.594, 6.183], [2.635, 4.77, 1.429], [9.801, 1.506, 7.611], [3.38, 9.622, 7.133], [6.995, 7.338, 10.759], [0.915, 7.879, 4.143], [8.238, 10.931, 5.346], [4.583, 0.953, 2.658], [2.836, 10.027, 4.278], [5.094, 7.336, 8.315], [8.391, 9.424, 1.42], [7.737, 0.996, 2.554], [9.606, 5.813, 10.529], [2.379, 2.954, 3.695], [5.426, 3.264, 7.055], [5.427, 6.123, 5.732], [10.967, 8.706, 0.115], [3.22, 3.264, 9.146], [5.731, 0.467, 6.729], [9.139, 3.814, 1.967], [0.381, 9.994, 8.414], [2.271, 7.246, 0.017], [7.146, 1.794, 8.948]]}}, "structure_relaxed_by_dft": {"cubic_cell_side_angstrom": 11.074, "positions_angstrom": {"B": [[4.693, 6.516, 0.86], [8.488, 3.71, 5.045], [2.561, 6.401, 5.941], [0.184, 2.401, 2.267], [2.72, 5.988, 8.663]], "La": [[10.957, 5.214, 6.99], [5.924, 4.097, 3.199], [0.351, 3.01, 10.334], [8.618, 6.904, 3.896], [1.957, 1.55, 6.714]], "O": [[1.3, 2.014, 2.963], [10.501, 3.46, 2.81], [3.991, 10.645, 3.26], [2.507, 4.419, 3.018], [4.427, 3.037, 10.138], [4.517, 1.134, 1.027], [8.279, 2.423, 1.979], [6.049, 6.682, 0.841], [3.412, 9.13, 5.585], [3.919, 3.204, 7.643], [2.149, 6.197, 7.25], [3.827, 6.31, 5.486], [6.634, 10.735, 5.651], [8.058, 6.163, 10.351], [10.314, 5.103, 9.247], [10.967, 0.435, 8.065], [5.447, 1.939, 6.096], [0.308, 8.895, 5.281], [5.887, 3.394, 1.177], [7.974, 8.681, 2.747], [8.959, 0.868, 6.381], [8.779, 1.797, 8.856], [8.848, 9.436, 5.569], [2.138, 2.07, 9.088], [10.455, 8.966, 7.696], [6.146, 7.674, 9.442], [4.212, 11.027, 7.088], [1.44, 8.51, 0.567], [6.596, 3.146, 8.147], [10.367, 7.204, 10.887], [3.868, 7.453, 0.317], [2.08, 6.976, 9.513], [9.349, 4.559, 5.39], [2.218, 3.513, 0.547], [1.909, 9.983, 7.789], [6.163, 1.19, 3.014], [8.512, 0.435, 3.863], [3.878, 2.257, 3.409], [0.114, 9.72, 9.952], [6.244, 6.255, 4.358], [2.059, 8.821, 3.46], [4.186, 5.377, 1.448], [1.734, 6.013, 0.939], [5.929, 7.052, 6.93], [7.548, 2.96, 4.712], [4.169, 6.044, 8.64], [10.727, 2.781, 7.307], [10.822, 7.261, 3.247], [8.191, 4.908, 2.686], [7.728, 8.678, 0.12], [1.525, 6.628, 5.069], [5.604, 4.534, 6.084], [6.601, 1.681, 10.427], [9.685, 7.034, 6.155], [2.104, 3.232, 5.263], [4.128, 8.602, 8.09], [2.303, 4.626, 9.073], [9.672, 4.527, 0.554], [9.998, 9.448, 1.163], [2.073, 0.155, 4.964], [6.559, 0.54, 8.09], [7.862, 10.975, 1.389], [10.894, 1.881, 1.083]], "Si": [[5.329, 2.306, 0.184], [10.09, 8.581, 6.184], [2.626, 4.763, 1.438], [9.796, 1.501, 7.602], [3.375, 9.61, 7.126], [7.0, 7.323, 10.75], [0.907, 7.867, 4.131], [8.233, 10.916, 5.329], [4.58, 0.956, 2.654], [2.839, 10.009, 4.269], [5.092, 7.323, 8.308], [8.38, 9.432, 1.415], [7.73, 1.006, 2.548], [9.619, 5.802, 10.526], [2.379, 2.953, 3.711], [5.416, 3.267, 7.03], [5.414, 6.125, 5.712], [10.968, 8.697, 0.139], [3.216, 3.268, 9.136], [5.722, 0.465, 6.708], [9.141, 3.821, 1.977], [0.382, 9.984, 8.416], [2.271, 7.244, 0.026], [7.137, 1.803, 8.931]]}}, "notes_on_the_results": {"known_limit": "Over the 6 cells of amorphous Si₇₀B₁₅La₁₅ oxide, 2 of the 31 B atoms have only two neighbours. The learned potential's fast quench often leaves such atoms, so boron's coordination here, and the properties that depend on it, needn't be a real glass's."}, "run_times": ["melt and quench on the learned potential PET-MAD-S 1.6 (with VASP's single points, to correct its pressure), 6 runs (97 to 102 atoms): 3,714 to 5,139 s each on 4 vCPUs (AMD EPYC, Intel Xeon).", "r²SCAN+rVV10 relaxation in VASP, 6 runs (97 to 102 atoms): 290 to 1,336 s each on 16 vCPUs (AMD EPYC, Intel Xeon).", "r²SCAN response to a field in VASP, 4 runs (97 atoms): 1,039 to 1,131 s each on 16 vCPUs (Intel Xeon).", "r²SCAN response to a field in VASP (again, by damped steps, as the Born charges had missed their sum rule), 2 runs (97 atoms): 2,833 to 3,652 s each on 16 vCPUs (AMD EPYC).", "r²SCAN+rVV10 force constants in VASP, 4 runs (97 atoms): 904 to 1,131 s each on 16 vCPUs (AMD EPYC, Intel Xeon).", "r²SCAN+rVV10 elastic constants in VASP, 6 runs (97 to 102 atoms): 702 to 2,259 s each on 16 vCPUs (AMD EPYC, Intel Xeon).", "HSE06 levels in VASP, 4 runs (97 atoms): 181 to 256 s each on 16 vCPUs (AMD EPYC, Intel Xeon).", "r²SCAN optical spectrum in VASP, 4 runs (97 atoms): 443 to 765 s each on 16 vCPUs (AMD EPYC, Intel Xeon)."]}